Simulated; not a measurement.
{"formula": "RaMnO3", "space_group": "P6_3/mmc", "property": "altermagnetism and spin splitting", "method": {"name": "r²SCAN+U (U = 1.7 eV on Mn)", "program": "dft", "known_error": "Its classing of a given order agreed with a second analysis for all 137 antiferromagnets in our tests, so it is as sure as the calculated order and structure."}, "notes": ["These values belong to the calculated collinear order, which may well not be the real one, and another order would have others.", "The values leave out spin–orbit coupling.", "The remaining notes are on the crystal's structure and ground state.", "Nearly all the compounds of Ra from which the hull is built are copies of like elements' compounds, so a missing competing phase is likelier than usual.", "In our tests on oxides, the gap in r²SCAN with a U missed measured ones by 0.5 eV on average, and was about as often too wide as too narrow.", "r²SCAN+U can choose the wrong magnetic order, or give one to a crystal that really has none."], "structure": {"cell": {"a": 5.861, "c": 4.868}, "sites": [["Ra", "2c", "1/3", "2/3", 0.25], ["Mn", "2a", 0, 0, 0], ["O", "6h", 0.8554, 0.7108, 0.25]], "relaxed_in": "r²SCAN+U (U = 1.7 eV on Mn)", "starting_structure": "a guess, made by putting other elements into another crystal's structure, with its cell estimated from like compounds, by learned potentials and a fit to DFT's volumes"}, "values": {"is_altermagnet": false, "largest_spin_moment_within_a_sphere_μB": 2.55, "best_other_order_less_best_altermagnet_meV_per_magnetic_atom": -1.0}, "ground_state": {"method": "r²SCAN+U", "program": "dft", "energy_above_hull_meV_per_atom": 0, "magnetic_order": "antiferromagnetic"}, "notes_on_the_results": {"notes": ["In the calculated order, spins are opposed in all of the Mn–Mn pairs at 2.43 Å. The real crystal's pattern can be another.", "It isn't an altermagnet, since a translation takes one spin's atoms to the other's, which makes the two spins' bands the same at every k-point. Of the orders that were searched, the best altermagnet lies 1 meV per Mn higher. That compares the best order of each sort on the structure and k-points of the search's rougher runs, and so leaves out what each gains by relaxing.", "The remaining notes are on the crystal's structure and ground state.", "The crystal's relaxation began in space group P6_3mc with 10 atoms in the primitive cell, and ended within 0.03 Å of the higher symmetry of space group P6_3/mmc."]}}